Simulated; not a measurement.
{"series": "Ions by the loss of Cl from OsOₙCl, in the gas", "what_changes": "the number of O ligands, n", "about": "These values are gathered from the members' own records, and the series may have further members that aren't given here. A pair of members is compared in the methods that have both. The methods disagree on it if two put it in opposite orders, each by more than any stated margin, and it's otherwise too close to tell if one is within that margin. Signs are counted likewise. A percentage is null where the mean size is within the margin. Agreement between methods doesn't show that they're right.", "quantities": [{"quantity": "the threshold at 0 K of dissociative attachment, with the electron on what is lost, in eV", "methods_and_checks": ["A threshold is the least energy that an electron has to bring for the parts at rest, with no barrier or resonance calculated, and a negative one means that the step gives out energy. Single points in PySCF, in a triple-zeta basis with diffuse functions (quadruple zeta for CCSD(T)), on ωB97X-D3(BJ) structures, with a shared spin–orbit shift and, unless the value is vertical, zero-point energy. A member may never have been made. Each ion has the lowest form that any start reached. Other isomers weren't searched for, and may lie lower. Thresholds of attachment aren't checked against measurements."], "members": [{"member": "e⁻ + OsCl → Os + Cl⁻", "note": "The spin–orbit shift, which is only rough for a transition metal's ions, is 0.31 eV for this value.", "ωB97M-V": -0.06, "PBE0-D3(BJ)": 0.21, "r²SCAN-D4": 0.39, "B2GP-PLYP-D3(BJ)": 0.03, "CCSD(T)": -0.14}, {"member": "e⁻ + OsOCl → OsO + Cl⁻", "note": "The methods disagree on the spin of OsO: the triplet is lower in B2GP-PLYP-D3(BJ), by up to 0.03 eV. The relaxed OsO is taken as the singlet in every method. The methods disagree on the spin of OsO: the quintet is lower in PBE0-D3(BJ) and r²SCAN-D4, by up to 0.13 eV. The relaxed OsO is taken as the singlet in every method. Its own record has more doubts."}, {"member": "e⁻ + OsO2Cl → OsO2 + Cl⁻", "ωB97M-V": 0.5, "PBE0-D3(BJ)": 0.62, "r²SCAN-D4": 0.67, "B2GP-PLYP-D3(BJ)": 0.69, "CCSD(T)": 0.53}]}, {"quantity": "the threshold at 0 K of dissociative ionisation, in eV", "methods_and_checks": ["A threshold is the least energy that an electron has to bring for the parts at rest, with no barrier or resonance calculated, and a negative one means that the step gives out energy. Single points in PySCF, in a triple-zeta basis with diffuse functions (quadruple zeta for CCSD(T)), on ωB97X-D3(BJ) structures, with a shared spin–orbit shift and, unless the value is vertical, zero-point energy. A member may never have been made. Each ion has the lowest form that any start reached. Other isomers weren't searched for, and may lie lower. The check that follows covers only the members that are marked as within it. On 16 measured thresholds of dissociative ionisation (of halomethanes, three hydrides and three carbonyls), ωB97M-V is off by a mean of 0.25 eV (2.1%), which passes the limit of 3% that was set beforehand, as do its trends."], "members": [{"member": "e⁻ + OsCl → Os⁺ + Cl + 2 e⁻", "note": "The spin–orbit shift, which is only rough for a transition metal's ions, is 0.29 eV for this value.", "ωB97M-V": 12.07, "PBE0-D3(BJ)": 11.91, "r²SCAN-D4": 12.19, "B2GP-PLYP-D3(BJ)": 11.93, "CCSD(T)": 11.72}, {"member": "e⁻ + OsOCl → OsO⁺ + Cl + 2 e⁻", "note": "The quartet of OsO⁺ lies too close to its sextet to be sure of its spin. The doublet of OsO⁺ lies too close to its sextet to be sure of its spin.", "ωB97M-V": 13.59, "PBE0-D3(BJ)": 13.35, "r²SCAN-D4": 13.54, "B2GP-PLYP-D3(BJ)": 13.6, "CCSD(T)": 13.45}, {"member": "e⁻ + OsO2Cl → OsO2⁺ + Cl + 2 e⁻", "note": "In ωB97M-V, OsO2⁺ is a mixture of spins (⟨S²⟩ is 0.90, against 0.75 for a pure doublet), and no energy is corrected for that.", "ωB97M-V": 14.08, "PBE0-D3(BJ)": 14.09, "r²SCAN-D4": 14.09, "B2GP-PLYP-D3(BJ)": 13.97, "CCSD(T)": 13.9}], "agreement": {"margin": 0.05, "all methods": {"on_each_member's_sign": {"agree": 3, "disagree": 0}, "on_each_pair's_order": {"agree": 3, "disagree": 0}}, "PBE0-D3(BJ) against ωB97M-V": {"on_each_member's_sign": {"agree": 3, "disagree": 0}, "on_each_pair's_order": {"agree": 3, "disagree": 0}, "mean_difference": -0.13, "mean_absolute_difference_as_percent_of_the_mean_size": 1.0, "mean_absolute_difference_in_changes_between_members_as_percent_of_their_mean_size": 12.4}, "r²SCAN-D4 against ωB97M-V": {"on_each_member's_sign": {"agree": 3, "disagree": 0}, "on_each_pair's_order": {"agree": 3, "disagree": 0}, "mean_difference": 0.0267, "mean_absolute_difference_as_percent_of_the_mean_size": 0.5, "mean_absolute_difference_in_changes_between_members_as_percent_of_their_mean_size": 8.5}, "B2GP-PLYP-D3(BJ) against ωB97M-V": {"on_each_member's_sign": {"agree": 3, "disagree": 0}, "on_each_pair's_order": {"agree": 3, "disagree": 0}, "mean_difference": -0.08, "mean_absolute_difference_as_percent_of_the_mean_size": 0.7, "mean_absolute_difference_in_changes_between_members_as_percent_of_their_mean_size": 7.5}, "CCSD(T) against ωB97M-V": {"on_each_member's_sign": {"agree": 3, "disagree": 0}, "on_each_pair's_order": {"agree": 3, "disagree": 0}, "mean_difference": -0.223, "mean_absolute_difference_as_percent_of_the_mean_size": 1.7, "mean_absolute_difference_in_changes_between_members_as_percent_of_their_mean_size": 10.4}}}, {"quantity": "the threshold at 0 K of dissociative attachment, with the electron on what remains, in eV", "methods_and_checks": ["A threshold is the least energy that an electron has to bring for the parts at rest, with no barrier or resonance calculated, and a negative one means that the step gives out energy. Single points in PySCF, in a triple-zeta basis with diffuse functions (quadruple zeta for CCSD(T)), on ωB97X-D3(BJ) structures, with a shared spin–orbit shift and, unless the value is vertical, zero-point energy. A member may never have been made. Each ion has the lowest form that any start reached. Other isomers weren't searched for, and may lie lower. Thresholds of attachment aren't checked against measurements."], "members": [{"member": "e⁻ + OsCl → Os⁻ + Cl", "note": "The spin–orbit shift, which is only rough for a transition metal's ions, is 0.22 eV for this value.", "ωB97M-V": 2.78, "PBE0-D3(BJ)": 2.7, "r²SCAN-D4": 2.79, "B2GP-PLYP-D3(BJ)": 2.64, "CCSD(T)": 2.47}, {"member": "e⁻ + OsOCl → OsO⁻ + Cl", "ωB97M-V": 2.56, "PBE0-D3(BJ)": 2.57, "r²SCAN-D4": 2.6, "B2GP-PLYP-D3(BJ)": 2.66, "CCSD(T)": 2.53}, {"member": "e⁻ + OsO2Cl → OsO2⁻ + Cl", "ωB97M-V": 1.11, "PBE0-D3(BJ)": 1.34, "r²SCAN-D4": 1.56, "B2GP-PLYP-D3(BJ)": 1.37, "CCSD(T)": 1.14}], "agreement": {"margin": 0.05, "all methods": {"on_each_member's_sign": {"agree": 3, "disagree": 0}, "on_each_pair's_order": {"agree": 2, "disagree": 1}}, "PBE0-D3(BJ) against ωB97M-V": {"on_each_member's_sign": {"agree": 3, "disagree": 0}, "on_each_pair's_order": {"agree": 3, "disagree": 0}, "mean_difference": 0.0533, "mean_absolute_difference_as_percent_of_the_mean_size": 5.0, "mean_absolute_difference_in_changes_between_members_as_percent_of_their_mean_size": 18.6}, "r²SCAN-D4 against ωB97M-V": {"on_each_member's_sign": {"agree": 3, "disagree": 0}, "on_each_pair's_order": {"agree": 3, "disagree": 0}, "mean_difference": 0.167, "mean_absolute_difference_as_percent_of_the_mean_size": 7.8, "mean_absolute_difference_in_changes_between_members_as_percent_of_their_mean_size": 26.3}, "B2GP-PLYP-D3(BJ) against ωB97M-V": {"on_each_member's_sign": {"agree": 3, "disagree": 0}, "on_each_pair's_order": {"agree": 2, "disagree": 0, "too_close_to_tell": 1}, "mean_difference": 0.0733, "mean_absolute_difference_as_percent_of_the_mean_size": 7.8, "mean_absolute_difference_in_changes_between_members_as_percent_of_their_mean_size": 24.0}, "CCSD(T) against ωB97M-V": {"on_each_member's_sign": {"agree": 3, "disagree": 0}, "on_each_pair's_order": {"agree": 2, "disagree": 1}, "mean_difference": -0.103, "mean_absolute_difference_as_percent_of_the_mean_size": 5.7, "mean_absolute_difference_in_changes_between_members_as_percent_of_their_mean_size": 20.4}}}]}